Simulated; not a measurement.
{"formula": "YbAs", "space_group": "Fm-3m", "property": "the elastic constants, and the bulk, shear and Young's moduli", "method": {"name": "small strains, starting from the crystal as relaxed in BLYP", "program": "our DFT code", "run_in": "BLYP", "as_run": ["Our DFT code strained the relaxed crystal, in BLYP."], "in_general": "The cell is strained slightly along each independent direction, its atoms are relaxed, and the elastic constants are read from the stresses, in the ground state's own method and magnetic order. The moduli are Hill's means for a dense polycrystal at 0 K. They say how a perfect crystal gives at first, and nothing of when it yields or breaks. Our DFT code, VASP or ABINIT gives the forces and stresses, and our own scripts fit the constants to them. Outside our DFT code they also relax the atoms, and they correct VASP's stress for its cutoff."}, "notes": ["Our DFT code strained the relaxed crystal, in BLYP."], "structure": {"cell": {"a": 5.925}, "sites": [["Yb", "4a", 0, 0, 0], ["As", "4b", 0.5, 0.5, 0.5]], "relaxed_in": "BLYP", "starting_structure": "a measured one from the Crystallography Open Database"}, "values": {"bulk_modulus_in_GPa": 51, "shear_modulus_in_GPa": 27, "Young's_modulus_in_GPa": 68}, "notes_on_the_results": {"notes": ["Elastic constants in GPa (atoms relaxed under strains of about 2%): C₁₁ = 118, C₁₂ = 18.2, C₄₄ = 17.1.", "A polycrystal, by Hill's mean: bulk modulus 51.3 GPa, shear modulus 26.6 GPa, Young's modulus 68.1 GPa, Poisson's ratio 0.28."]}, "run_times": {"this_calculation": ["Our DFT code, BLYP relaxation in a fixed cell for the elastic constants, 2 runs (2 atoms, 20×20×20 k-mesh, 1 step): 6 to 10 s each on 16 vCPUs (AMD EPYC)."]}}